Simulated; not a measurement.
{"material": "amorphous Ga₀.₇In₀.₃O₁.₀₉N₀.₂₇ on GaN", "family": "amorphous insulators on GaN and silicon carbide", "design": {"channel": "GaN", "host": "Ga", "guest": "In", "share": 0.3, "nitrogen": 0.2}, "what": "one periodic stack of amorphous Ga₀.₇In₀.₃O₁.₀₉N₀.₂₇ and GaN(0001), with two interfaces", "formula": "Ga160In17H18N137O69", "method": "Quenched from the melt with the learned potential PET-MAD, and partly relaxed in r²SCAN with the channel's inner planes held. The barriers use this stack's line-up, HSE06 edges for the channel, and dielectric-dependent PBE0 edges for the vibrating glass. The channel is two mirrored halves, whose backs are capped with hydrogen and face each other across a gap.", "check_against_measurements": {"summary": "Barriers for holes were compared with 18 photoemission values from three groups, mostly of simple oxides on GaN. A change of insulator within one group's values was 0.63 eV off, against 1.03 eV for predicting no change, but among the metal oxides alone it was hardly better than predicting no change. Barriers for electrons failed the same check (1.6 eV off, no better than no change), and oxynitrides, the interface's own dipole and the other properties are unchecked.", "properties": {"barrier for holes": {"bar": "missed, with an error in a change of 0.63 eV, where 0.5 was allowed and predicting no change gives 1.03", "least_change_taken_as_resolved": "0.65 eV"}}, "failed": {"barrier for electrons": "an error in a change of 1.63 eV, against a bar of 0.50 and 1.60 for predicting no change"}}, "known_limit": "Against 12 measured cases on GaN and SiC, ten of this method's conduction edges were within about 0.8 eV, as often high as low. MgO's was about 3 eV too low, and that of an oxide of Al and Ti 1.5 eV too high. So a change in the barrier for electrons between insulators was no better than predicting none.", "caveats": ["By our own rule, a cell is partly crystallised if its cations' strongest Bragg peak is over half a perfect crystal's. Glassy ones have 0.15 to 0.4 of it, and some lie between.", "The hybrid's gaps of these glasses can miss those of real films by about 2 eV either way. Silica's is 9.9 eV against a measured 8.9 (Afanas'ev and Stesmans, 2000), and MgO's barriers on GaN are 2.3 eV for holes and 0.1 for electrons, against a measured 1.2 and 2.8 (Supardan and colleagues, 2019)."], "against_photoemission": "This very pair wasn't compared. In the check's Ga₂O₃ on GaN, the insulator's conduction edge over the channel's valence edge is 0.38 eV below one group's measured value, and the barrier for holes is within 0.1 eV of one group's measured value. Nitrogen moves the valence edge, and this design may miss by another amount.", "quench_ps": 13.8, "partly_crystallised": false, "strongest_bragg_peak_of_the_cations": 0.292, "barriers_ev": {"electrons": -0.766, "holes": 0.279}, "r2scan_gap_at_one_k_point_ev": 1.51, "largest_force_left_ev_angstrom": 0.12, "structure_from_learned_potential": {"lattice_angstrom": [[9.567, 5.524, 0.0], [-9.567, 5.524, 0.0], [0.0, 0.0, 48.972]], "sites_fractional": [["Ga", 0.9997, 0.5018, 0.5722], ["Ga", 0.1698, 0.8353, 0.5738], ["Ga", 0.9966, 0.0001, 0.5743], ["Ga", 0.1647, 0.33, 0.5727], ["Ga", 0.333, 0.6643, 0.5702], ["Ga", 0.331, 0.1659, 0.5748], ["Ga", 0.4953, 0.4966, 0.5714], ["Ga", 0.665, 0.8338, 0.572], ["Ga", 0.4996, 0.9991, 0.5729], ["Ga", 0.6621, 0.3306, 0.5729], ["Ga", 0.8359, 0.6679, 0.5737], ["Ga", 0.8298, 0.1659, 0.5723], ["N", 0.1659, 0.6665, 0.5592], ["N", 0.3347, 0.0025, 0.5603], ["N", 0.1651, 0.1644, 0.5603], ["N", 0.3292, 0.4956, 0.5586], ["N", 0.4991, 0.8327, 0.5591], ["N", 0.4967, 0.3302, 0.5599], ["N", 0.6659, 0.6656, 0.5602], ["N", 0.8313, 0.0003, 0.5595], ["N", 0.6648, 0.1667, 0.5595], ["N", 0.8303, 0.4978, 0.5602], ["N", 0.001, 0.8348, 0.56], ["N", 0.9989, 0.3332, 0.5602], ["Ga", 0.1662, 0.6672, 0.5197], ["Ga", 0.3333, 0.0005, 0.5205], ["Ga", 0.1666, 0.1658, 0.5204], ["Ga", 0.3325, 0.4989, 0.5193], ["Ga", 0.5004, 0.8339, 0.5195], ["Ga", 0.4992, 0.3321, 0.5201], ["Ga", 0.6671, 0.6666, 0.5202], ["Ga", 0.8338, 0.0001, 0.5199], ["Ga", 0.6664, 0.1667, 0.5199], ["Ga", 0.8327, 0.4998, 0.5202], ["Ga", 0.0004, 0.8338, 0.5205], ["Ga", 0.0001, 0.3334, 0.5201], ["N", 0.0, 0.5, 0.5068], ["N", 0.1667, 0.8333, 0.5068], ["N", 0.0, 0.0, 0.5068], ["N", 0.1667, 0.3333, 0.5068], ["N", 0.3333, 0.6667, 0.5068], ["N", 0.3333, 0.1667, 0.5068], ["N", 0.5, 0.5, 0.5068], ["N", 0.6667, 0.8333, 0.5068], ["N", 0.5, 0.0, 0.5068], ["N", 0.6667, 0.3333, 0.5068], ["N", 0.8333, 0.6667, 0.5068], ["N", 0.8333, 0.1667, 0.5068], ["Ga", 0.0, 0.5, 0.4669], ["Ga", 0.1667, 0.8333, 0.4669], ["Ga", 0.0, 0.0, 0.4669], ["Ga", 0.1667, 0.3333, 0.4669], ["Ga", 0.3333, 0.6667, 0.4669], ["Ga", 0.3333, 0.1667, 0.4669], ["Ga", 0.5, 0.5, 0.4669], ["Ga", 0.6667, 0.8333, 0.4669], ["Ga", 0.5, 0.0, 0.4669], ["Ga", 0.6667, 0.3333, 0.4669], ["Ga", 0.8333, 0.6667, 0.4669], ["Ga", 0.8333, 0.1667, 0.4669], ["N", 0.1667, 0.6667, 0.4538], ["N", 0.3333, 1.0, 0.4538], ["N", 0.1667, 0.1667, 0.4538], ["N", 0.3333, 0.5, 0.4538], ["N", 0.5, 0.8333, 0.4538], ["N", 0.5, 0.3333, 0.4538], ["N", 0.6667, 0.6667, 0.4538], ["N", 0.8333, 1.0, 0.4538], ["N", 0.6667, 0.1667, 0.4538], ["N", 0.8333, 0.5, 0.4538], ["N", 0.0, 0.8333, 0.4538], ["N", 1.0, 0.3333, 0.4538], ["Ga", 0.1667, 0.6667, 0.4138], ["Ga", 0.3333, 1.0, 0.4138], ["Ga", 0.1667, 0.1667, 0.4138], ["Ga", 0.3333, 0.5, 0.4138], ["Ga", 0.5, 0.8333, 0.4138], ["Ga", 0.5, 0.3333, 0.4138], ["Ga", 0.6667, 0.6667, 0.4138], ["Ga", 0.8333, 1.0, 0.4138], ["Ga", 0.6667, 0.1667, 0.4138], ["Ga", 0.8333, 0.5, 0.4138], ["Ga", 0.0, 0.8333, 0.4138], ["Ga", 1.0, 0.3333, 0.4138], ["N", 0.0, 0.5, 0.4008], ["N", 0.1667, 0.8333, 0.4008], ["N", 0.0, 0.0, 0.4008], ["N", 0.1667, 0.3333, 0.4008], ["N", 0.3333, 0.6667, 0.4008], ["N", 0.3333, 0.1667, 0.4008], ["N", 0.5, 0.5, 0.4008], ["N", 0.6667, 0.8333, 0.4008], ["N", 0.5, 0.0, 0.4008], ["N", 0.6667, 0.3333, 0.4008], ["N", 0.8333, 0.6667, 0.4008], ["N", 0.8333, 0.1667, 0.4008], ["Ga", 0.0, 0.5, 0.3608], ["Ga", 0.1667, 0.8333, 0.3608], ["Ga", 0.0, 0.0, 0.3608], ["Ga", 0.1667, 0.3333, 0.3608], ["Ga", 0.3333, 0.6667, 0.3608], ["Ga", 0.3333, 0.1667, 0.3608], ["Ga", 0.5, 0.5, 0.3608], ["Ga", 0.6667, 0.8333, 0.3608], ["Ga", 0.5, 0.0, 0.3608], ["Ga", 0.6667, 0.3333, 0.3608], ["Ga", 0.8333, 0.6667, 0.3608], ["Ga", 0.8333, 0.1667, 0.3608], ["N", 0.1667, 0.6667, 0.3477], ["N", 0.3333, 1.0, 0.3477], ["N", 0.1667, 0.1667, 0.3477], ["N", 0.3333, 0.5, 0.3477], ["N", 0.5, 0.8333, 0.3477], ["N", 0.5, 0.3333, 0.3477], ["N", 0.6667, 0.6667, 0.3477], ["N", 0.8333, 1.0, 0.3477], ["N", 0.6667, 0.1667, 0.3477], ["N", 0.8333, 0.5, 0.3477], ["N", 0.0, 0.8333, 0.3477], ["N", 1.0, 0.3333, 0.3477], ["H", 0.3333, 1.0, 0.3269], ["H", 0.1667, 0.1667, 0.3269], ["H", 0.3333, 0.5, 0.3269], ["H", 0.5, 0.8333, 0.3269], ["H", 0.6667, 0.6667, 0.3269], ["H", 0.6667, 0.1667, 0.3269], ["H", 0.8333, 0.5, 0.3269], ["H", 0.0, 0.8333, 0.3269], ["H", 1.0, 0.3333, 0.3269], ["Ga", 0.9969, 0.4939, 0.001], ["Ga", 0.1593, 0.8272, 0.9993], ["Ga", 0.9981, 0.9991, 0.0022], ["Ga", 0.1639, 0.3273, 0.9993], ["Ga", 0.3318, 0.6619, 0.9993], ["Ga", 0.3306, 0.1643, 0.0011], ["Ga", 0.4975, 0.4984, 0.9997], ["Ga", 0.6692, 0.8315, 0.0012], ["Ga", 0.4923, 0.9919, 0.9982], ["Ga", 0.6652, 0.3297, 0.0006], ["Ga", 0.8294, 0.6597, 0.0027], ["Ga", 0.8292, 0.1598, 0.9991], ["N", 0.1656, 0.6631, 0.0122], ["N", 0.3285, 0.9949, 0.0121], ["N", 0.1663, 0.1653, 0.014], ["N", 0.3302, 0.4959, 0.0128], ["N", 0.4967, 0.8294, 0.0128], ["N", 0.499, 0.3319, 0.013], ["N", 0.6629, 0.6607, 0.0137], ["N", 0.8325, 0.9984, 0.0143], ["N", 0.659, 0.1592, 0.0118], ["N", 0.8307, 0.4931, 0.0143], ["N", 0.9963, 0.8294, 0.014], ["N", 0.9984, 0.3282, 0.0133], ["Ga", 0.167, 0.6664, 0.0526], ["Ga", 0.3331, 0.9992, 0.0525], ["Ga", 0.1669, 0.1672, 0.0534], ["Ga", 0.3328, 0.4994, 0.0527], ["Ga", 0.4994, 0.8331, 0.0526], ["Ga", 0.5002, 0.3336, 0.0529], ["Ga", 0.6658, 0.6659, 0.0533], ["Ga", 0.8333, 0.0003, 0.0534], ["Ga", 0.6657, 0.1652, 0.0523], ["Ga", 0.8332, 0.4988, 0.0536], ["Ga", 0.0002, 0.8332, 0.0534], ["Ga", 1.0, 0.3323, 0.0528], ["N", 0.0, 0.5, 0.0661], ["N", 0.1667, 0.8333, 0.0661], ["N", 0.0, 0.0, 0.0661], ["N", 0.1667, 0.3333, 0.0661], ["N", 0.3333, 0.6667, 0.0661], ["N", 0.3333, 0.1667, 0.0661], ["N", 0.5, 0.5, 0.0661], ["N", 0.6667, 0.8333, 0.0661], ["N", 0.5, 0.0, 0.0661], ["N", 0.6667, 0.3333, 0.0661], ["N", 0.8333, 0.6667, 0.0661], ["N", 0.8333, 0.1667, 0.0661], ["Ga", 0.0, 0.5, 0.1061], ["Ga", 0.1667, 0.8333, 0.1061], ["Ga", 0.0, 0.0, 0.1061], ["Ga", 0.1667, 0.3333, 0.1061], ["Ga", 0.3333, 0.6667, 0.1061], ["Ga", 0.3333, 0.1667, 0.1061], ["Ga", 0.5, 0.5, 0.1061], ["Ga", 0.6667, 0.8333, 0.1061], ["Ga", 0.5, 0.0, 0.1061], ["Ga", 0.6667, 0.3333, 0.1061], ["Ga", 0.8333, 0.6667, 0.1061], ["Ga", 0.8333, 0.1667, 0.1061], ["N", 0.1667, 0.6667, 0.1191], ["N", 0.3333, 1.0, 0.1191], ["N", 0.1667, 0.1667, 0.1191], ["N", 0.3333, 0.5, 0.1191], ["N", 0.5, 0.8333, 0.1191], ["N", 0.5, 0.3333, 0.1191], ["N", 0.6667, 0.6667, 0.1191], ["N", 0.8333, 1.0, 0.1191], ["N", 0.6667, 0.1667, 0.1191], ["N", 0.8333, 0.5, 0.1191], ["N", 0.0, 0.8333, 0.1191], ["N", 1.0, 0.3333, 0.1191], ["Ga", 0.1667, 0.6667, 0.1591], ["Ga", 0.3333, 1.0, 0.1591], ["Ga", 0.1667, 0.1667, 0.1591], ["Ga", 0.3333, 0.5, 0.1591], ["Ga", 0.5, 0.8333, 0.1591], ["Ga", 0.5, 0.3333, 0.1591], ["Ga", 0.6667, 0.6667, 0.1591], ["Ga", 0.8333, 1.0, 0.1591], ["Ga", 0.6667, 0.1667, 0.1591], ["Ga", 0.8333, 0.5, 0.1591], ["Ga", 0.0, 0.8333, 0.1591], ["Ga", 1.0, 0.3333, 0.1591], ["N", 0.0, 0.5, 0.1722], ["N", 0.1667, 0.8333, 0.1722], ["N", 0.0, 0.0, 0.1722], ["N", 0.1667, 0.3333, 0.1722], ["N", 0.3333, 0.6667, 0.1722], ["N", 0.3333, 0.1667, 0.1722], ["N", 0.5, 0.5, 0.1722], ["N", 0.6667, 0.8333, 0.1722], ["N", 0.5, 0.0, 0.1722], ["N", 0.6667, 0.3333, 0.1722], ["N", 0.8333, 0.6667, 0.1722], ["N", 0.8333, 0.1667, 0.1722], ["Ga", 0.0, 0.5, 0.2121], ["Ga", 0.1667, 0.8333, 0.2121], ["Ga", 0.0, 0.0, 0.2121], ["Ga", 0.1667, 0.3333, 0.2121], ["Ga", 0.3333, 0.6667, 0.2121], ["Ga", 0.3333, 0.1667, 0.2121], ["Ga", 0.5, 0.5, 0.2121], ["Ga", 0.6667, 0.8333, 0.2121], ["Ga", 0.5, 0.0, 0.2121], ["Ga", 0.6667, 0.3333, 0.2121], ["Ga", 0.8333, 0.6667, 0.2121], ["Ga", 0.8333, 0.1667, 0.2121], ["N", 0.1667, 0.6667, 0.2252], ["N", 0.3333, 1.0, 0.2252], ["N", 0.1667, 0.1667, 0.2252], ["N", 0.3333, 0.5, 0.2252], ["N", 0.5, 0.8333, 0.2252], ["N", 0.5, 0.3333, 0.2252], ["N", 0.6667, 0.6667, 0.2252], ["N", 0.8333, 1.0, 0.2252], ["N", 0.6667, 0.1667, 0.2252], ["N", 0.8333, 0.5, 0.2252], ["N", 0.0, 0.8333, 0.2252], ["N", 1.0, 0.3333, 0.2252], ["H", 0.3333, 1.0, 0.246], ["H", 0.1667, 0.1667, 0.246], ["H", 0.3333, 0.5, 0.246], ["H", 0.5, 0.8333, 0.246], ["H", 0.6667, 0.6667, 0.246], ["H", 0.6667, 0.1667, 0.246], ["H", 0.8333, 0.5, 0.246], ["H", 0.0, 0.8333, 0.246], ["H", 1.0, 0.3333, 0.246], ["O", 0.2244, 0.8153, 0.8335], ["Ga", 0.744, 0.7782, 0.6943], ["Ga", 0.6727, 0.4997, 0.7274], ["N", 0.1265, 0.9441, 0.6586], ["O", 0.9232, 0.8372, 0.7091], ["Ga", 0.3765, 0.7778, 0.7739], ["Ga", 0.2206, 0.9011, 0.8671], ["Ga", 0.026, 0.9756, 0.8984], ["O", 0.9272, 0.0377, 0.8237], ["O", 0.3287, 0.1739, 0.6131], ["N", 0.4535, 0.6612, 0.8524], ["O", 0.0178, 0.311, 0.8613], ["O", 0.9962, 0.3585, 0.913], ["In", 0.9933, 0.3314, 0.6339], ["N", 0.0439, 0.8855, 0.8668], ["Ga", 0.4988, 0.3318, 0.948], ["O", 0.5619, 0.3692, 0.755], ["Ga", 0.581, 0.2166, 0.7422], ["Ga", 0.9515, 0.2174, 0.8279], ["O", 0.0921, 0.4662, 0.7604], ["O", 0.6336, 0.336, 0.7077], ["N", 0.9841, 0.9946, 0.613], ["Ga", 0.0127, 0.8429, 0.6253], ["O", 0.353, 0.654, 0.9604], ["Ga", 0.8384, 0.5009, 0.9471], ["Ga", 0.9704, 0.0022, 0.7289], ["O", 0.0923, 0.272, 0.7997], ["O", 0.0515, 0.4631, 0.702], ["O", 0.4338, 0.0825, 0.7202], ["Ga", 0.9736, 0.8254, 0.9493], ["O", 0.8144, 0.3272, 0.6534], ["O", 0.6739, 0.8332, 0.9647], ["Ga", 0.214, 0.4388, 0.7832], ["N", 0.1604, 0.3192, 0.9596], ["O", 0.7875, 0.7159, 0.8422], ["Ga", 0.897, 0.9062, 0.8493], ["O", 0.4587, 0.9456, 0.9601], ["O", 0.6634, 0.8364, 0.6105], ["O", 0.7286, 0.1785, 0.7004], ["In", 0.6762, 0.9675, 0.7457], ["O", 0.9608, 0.1483, 0.6568], ["Ga", 0.1661, 0.1478, 0.9441], ["Ga", 0.4659, 0.4968, 0.6782], ["Ga", 0.6405, 0.1152, 0.7988], ["In", 0.8534, 0.6549, 0.8815], ["O", 0.1307, 0.8104, 0.9618], ["O", 0.326, 0.5258, 0.7013], ["O", 0.1535, 0.7738, 0.7091], ["O", 0.868, 0.9858, 0.7602], ["O", 0.5694, 0.2816, 0.8121], ["O", 0.8535, 0.5399, 0.7332], ["Ga", 0.822, 0.6785, 0.8081], ["O", 0.5173, 0.999, 0.6102], ["O", 0.6477, 0.3175, 0.6115], ["O", 0.782, 0.8197, 0.658], ["N", 0.6586, 0.1345, 0.7616], ["O", 0.6431, 0.2011, 0.8881], ["In", 0.3944, 0.7867, 0.8329], ["O", 0.4763, 0.4794, 0.9609], ["Ga", 0.1866, 0.6695, 0.6262], ["O", 0.3839, 0.3795, 0.8094], ["Ga", 0.6537, 0.1547, 0.6315], ["O", 0.0215, 0.9997, 0.965], ["N", 0.3139, 0.7965, 0.6561], ["Ga", 0.1749, 0.882, 0.8034], ["O", 0.8327, 0.1649, 0.9625], ["O", 0.0918, 0.163, 0.9086], ["O", 0.8506, 0.5324, 0.7967], ["N", 0.8439, 0.6745, 0.6127], ["Ga", 0.4682, 0.4643, 0.8895], ["O", 0.9287, 0.613, 0.6716], ["O", 0.3145, 0.4361, 0.752], ["N", 0.2101, 0.7964, 0.7719], ["O", 0.3341, 0.6533, 0.608], ["O", 0.4655, 0.3164, 0.9116], ["In", 0.1353, 0.3672, 0.7248], ["Ga", 0.5243, 0.8247, 0.9496], ["Ga", 0.5513, 0.1553, 0.6889], ["In", 0.0452, 0.057, 0.7881], ["O", 0.3629, 0.091, 0.8591], ["O", 0.5518, 0.8006, 0.9138], ["Ga", 0.543, 0.4063, 0.79], ["In", 0.2246, 0.6423, 0.6865], ["O", 0.4766, 0.487, 0.609], ["In", 0.1514, 0.1432, 0.6404], ["O", 0.0073, 0.5108, 0.6109], ["O", 0.987, 0.8325, 0.7962], ["O", 0.3387, 0.1815, 0.963], ["N", 0.5972, 0.5993, 0.7098], ["N", 0.8868, 0.8129, 0.9166], ["Ga", 0.717, 0.8033, 0.9044], ["O", 0.4938, 0.9239, 0.8011], ["O", 0.1858, 0.0114, 0.9222], ["O", 0.6266, 0.5967, 0.7981], ["O", 0.2414, 0.0761, 0.8065], ["O", 0.6419, 0.6146, 0.8929], ["O", 0.6087, 0.4663, 0.6554], ["O", 0.6879, 0.015, 0.653], ["Ga", 0.3, 0.9571, 0.6446], ["O", 0.341, 0.6168, 0.7984], ["O", 0.7454, 0.9366, 0.7072], ["O", 0.9721, 0.4683, 0.9635], ["Ga", 0.4461, 0.604, 0.7325], ["In", 0.0078, 0.5959, 0.763], ["O", 0.6646, 0.3571, 0.9621], ["Ga", 0.3191, 0.4826, 0.9448], ["O", 0.8192, 0.9436, 0.8789], ["Ga", 0.3227, 0.4888, 0.6292], ["O", 0.4684, 0.3561, 0.8599], ["O", 0.3331, 0.3415, 0.656], ["Ga", 0.5021, 0.2281, 0.8817], ["N", 0.1737, 0.8292, 0.6124], ["Ga", 0.0349, 0.7982, 0.6852], ["Ga", 0.8252, 0.9876, 0.6318], ["O", 0.8482, 0.5084, 0.9107], ["Ga", 0.7785, 0.3865, 0.8235], ["O", 0.822, 0.1666, 0.6104], ["Ga", 0.8283, 0.1002, 0.6858], ["O", 0.8445, 0.6523, 0.9653], ["In", 0.2404, 0.9346, 0.7372], ["N", 0.4834, 0.1356, 0.6537], ["N", 0.3096, 0.4752, 0.9045], ["O", 0.9966, 0.1659, 0.7123], ["Ga", 0.9851, 0.3119, 0.9491], ["O", 0.1334, 0.0395, 0.7479], ["In", 0.8475, 0.3461, 0.8849], ["In", 0.823, 0.5019, 0.6345], ["N", 0.7869, 0.2236, 0.8221], ["In", 0.5005, 0.8326, 0.6369], ["In", 0.6578, 0.6537, 0.6299], ["Ga", 0.1189, 0.326, 0.8927], ["O", 0.1656, 0.3301, 0.6113], ["In", 0.3659, 0.6843, 0.8906], ["Ga", 0.3784, 0.2167, 0.8303], ["N", 0.2872, 0.8212, 0.8936], ["O", 0.8376, 0.483, 0.8556], ["In", 0.8523, 0.4189, 0.6956], ["N", 0.483, 0.7759, 0.7453], ["In", 0.2892, 0.904, 0.9321], ["Ga", 0.4815, 0.2996, 0.6357], ["O", 0.1762, 0.5094, 0.649], ["O", 0.4772, 0.6318, 0.6527], ["Ga", 0.4708, 0.5701, 0.8219]]}, "structure_after_r2scan": {"lattice_angstrom": [[9.567, 5.524, 0.0], [-9.567, 5.524, 0.0], [0.0, 0.0, 48.972]], "sites_fractional": [["Ga", 0.0015, 0.5053, 0.5721], ["Ga", 0.1714, 0.839, 0.5737], ["Ga", 0.9982, 0.0042, 0.5742], ["Ga", 0.1669, 0.3338, 0.5729], ["Ga", 0.3346, 0.6676, 0.5702], ["Ga", 0.3331, 0.1698, 0.5749], ["Ga", 0.4971, 0.5001, 0.5716], ["Ga", 0.6666, 0.8377, 0.572], ["Ga", 0.5012, 0.0028, 0.5729], ["Ga", 0.6638, 0.3342, 0.5729], ["Ga", 0.8378, 0.6721, 0.5737], ["Ga", 0.8315, 0.1698, 0.5723], ["N", 0.1677, 0.6702, 0.5592], ["N", 0.3364, 0.0063, 0.5603], ["N", 0.1672, 0.1682, 0.5604], ["N", 0.331, 0.499, 0.5588], ["N", 0.5005, 0.8362, 0.5591], ["N", 0.4985, 0.3339, 0.56], ["N", 0.6674, 0.6692, 0.5603], ["N", 0.8328, 0.0039, 0.5596], ["N", 0.6664, 0.1702, 0.5595], ["N", 0.8321, 0.5015, 0.5603], ["N", 0.0027, 0.8386, 0.56], ["N", 0.0009, 0.3365, 0.5603], ["Ga", 0.1665, 0.6676, 0.5197], ["Ga", 0.3336, 0.0011, 0.5205], ["Ga", 0.1669, 0.1664, 0.5205], ["Ga", 0.3327, 0.4993, 0.5194], ["Ga", 0.5005, 0.8344, 0.5195], ["Ga", 0.4993, 0.3325, 0.5201], ["Ga", 0.6673, 0.6671, 0.5202], ["Ga", 0.8339, 0.0006, 0.5199], ["Ga", 0.6665, 0.1671, 0.5199], ["Ga", 0.8328, 0.5003, 0.5202], ["Ga", 0.0006, 0.8343, 0.5204], ["Ga", 0.0004, 0.3338, 0.5201], ["N", 0.0, 0.5, 0.5068], ["N", 0.1667, 0.8333, 0.5068], ["N", 0.0, 0.0, 0.5068], ["N", 0.1667, 0.3333, 0.5068], ["N", 0.3333, 0.6667, 0.5068], ["N", 0.3333, 0.1667, 0.5068], ["N", 0.5, 0.5, 0.5068], ["N", 0.6667, 0.8333, 0.5068], ["N", 0.5, 0.0, 0.5068], ["N", 0.6667, 0.3333, 0.5068], ["N", 0.8333, 0.6667, 0.5068], ["N", 0.8333, 0.1667, 0.5068], ["Ga", 0.0, 0.5, 0.4669], ["Ga", 0.1667, 0.8333, 0.4669], ["Ga", 0.0, 0.0, 0.4669], ["Ga", 0.1667, 0.3333, 0.4669], ["Ga", 0.3333, 0.6667, 0.4669], ["Ga", 0.3333, 0.1667, 0.4669], ["Ga", 0.5, 0.5, 0.4669], ["Ga", 0.6667, 0.8333, 0.4669], ["Ga", 0.5, 0.0, 0.4669], ["Ga", 0.6667, 0.3333, 0.4669], ["Ga", 0.8333, 0.6667, 0.4669], ["Ga", 0.8333, 0.1667, 0.4669], ["N", 0.1667, 0.6667, 0.4538], ["N", 0.3333, 1.0, 0.4538], ["N", 0.1667, 0.1667, 0.4538], ["N", 0.3333, 0.5, 0.4538], ["N", 0.5, 0.8333, 0.4538], ["N", 0.5, 0.3333, 0.4538], ["N", 0.6667, 0.6667, 0.4538], ["N", 0.8333, 1.0, 0.4538], ["N", 0.6667, 0.1667, 0.4538], ["N", 0.8333, 0.5, 0.4538], ["N", 0.0, 0.8333, 0.4538], ["N", 1.0, 0.3333, 0.4538], ["Ga", 0.1667, 0.6667, 0.4138], ["Ga", 0.3333, 1.0, 0.4138], ["Ga", 0.1667, 0.1667, 0.4138], ["Ga", 0.3333, 0.5, 0.4138], ["Ga", 0.5, 0.8333, 0.4138], ["Ga", 0.5, 0.3333, 0.4138], ["Ga", 0.6667, 0.6667, 0.4138], ["Ga", 0.8333, 1.0, 0.4138], ["Ga", 0.6667, 0.1667, 0.4138], ["Ga", 0.8333, 0.5, 0.4138], ["Ga", 0.0, 0.8333, 0.4138], ["Ga", 1.0, 0.3333, 0.4138], ["N", 0.0, 0.5, 0.4008], ["N", 0.1667, 0.8333, 0.4008], ["N", 0.0, 0.0, 0.4008], ["N", 0.1667, 0.3333, 0.4008], ["N", 0.3333, 0.6667, 0.4008], ["N", 0.3333, 0.1667, 0.4008], ["N", 0.5, 0.5, 0.4008], ["N", 0.6667, 0.8333, 0.4008], ["N", 0.5, 0.0, 0.4008], ["N", 0.6667, 0.3333, 0.4008], ["N", 0.8333, 0.6667, 0.4008], ["N", 0.8333, 0.1667, 0.4008], ["Ga", 0.0, 0.5, 0.3608], ["Ga", 0.1667, 0.8333, 0.3608], ["Ga", 0.0, 0.0, 0.3608], ["Ga", 0.1667, 0.3333, 0.3608], ["Ga", 0.3333, 0.6667, 0.3608], ["Ga", 0.3333, 0.1667, 0.3608], ["Ga", 0.5, 0.5, 0.3608], ["Ga", 0.6667, 0.8333, 0.3608], ["Ga", 0.5, 0.0, 0.3608], ["Ga", 0.6667, 0.3333, 0.3608], ["Ga", 0.8333, 0.6667, 0.3608], ["Ga", 0.8333, 0.1667, 0.3608], ["N", 0.1667, 0.6667, 0.3477], ["N", 0.3333, 1.0, 0.3477], ["N", 0.1667, 0.1667, 0.3477], ["N", 0.3333, 0.5, 0.3477], ["N", 0.5, 0.8333, 0.3477], ["N", 0.5, 0.3333, 0.3477], ["N", 0.6667, 0.6667, 0.3477], ["N", 0.8333, 1.0, 0.3477], ["N", 0.6667, 0.1667, 0.3477], ["N", 0.8333, 0.5, 0.3477], ["N", 0.0, 0.8333, 0.3477], ["N", 1.0, 0.3333, 0.3477], ["H", 0.3333, 1.0, 0.3269], ["H", 0.1667, 0.1667, 0.3269], ["H", 0.3333, 0.5, 0.3269], ["H", 0.5, 0.8333, 0.3269], ["H", 0.6667, 0.6667, 0.3269], ["H", 0.6667, 0.1667, 0.3269], ["H", 0.8333, 0.5, 0.3269], ["H", 0.0, 0.8333, 0.3269], ["H", 1.0, 0.3333, 0.3269], ["Ga", 0.9991, 0.4948, 0.0009], ["Ga", 0.1616, 0.8282, 0.9991], ["Ga", 0.0005, 0.0003, 0.0018], ["Ga", 0.1665, 0.3289, 0.9992], ["Ga", 0.3345, 0.6633, 0.9991], ["Ga", 0.3329, 0.1653, 0.0012], ["Ga", 0.4995, 0.4993, 0.9997], ["Ga", 0.6714, 0.8325, 0.0011], ["Ga", 0.4944, 0.9927, 0.9981], ["Ga", 0.6678, 0.3309, 0.0006], ["Ga", 0.8314, 0.6605, 0.0024], ["Ga", 0.8316, 0.1612, 0.9989], ["N", 0.1678, 0.6642, 0.012], ["N", 0.3304, 0.9956, 0.0121], ["N", 0.1685, 0.1664, 0.0139], ["N", 0.3326, 0.4974, 0.0127], ["N", 0.4989, 0.8305, 0.0127], ["N", 0.5014, 0.3329, 0.0131], ["N", 0.6651, 0.6617, 0.0136], ["N", 0.8349, 0.9996, 0.0141], ["N", 0.6615, 0.1603, 0.0117], ["N", 0.8332, 0.4944, 0.0142], ["N", 0.9983, 0.8304, 0.0138], ["N", 0.0007, 0.3294, 0.0133], ["Ga", 0.1673, 0.6665, 0.0525], ["Ga", 0.3332, 0.9992, 0.0525], ["Ga", 0.1669, 0.1673, 0.0533], ["Ga", 0.3329, 0.4996, 0.0527], ["Ga", 0.4996, 0.8331, 0.0526], ["Ga", 0.5005, 0.3339, 0.053], ["Ga", 0.666, 0.6659, 0.0532], ["Ga", 0.8337, 0.0006, 0.0533], ["Ga", 0.6659, 0.1653, 0.0523], ["Ga", 0.8334, 0.499, 0.0536], ["Ga", 0.0003, 0.8334, 0.0533], ["Ga", 0.0002, 0.3324, 0.0528], ["N", 0.0, 0.5, 0.0661], ["N", 0.1667, 0.8333, 0.0661], ["N", 0.0, 0.0, 0.0661], ["N", 0.1667, 0.3333, 0.0661], ["N", 0.3333, 0.6667, 0.0661], ["N", 0.3333, 0.1667, 0.0661], ["N", 0.5, 0.5, 0.0661], ["N", 0.6667, 0.8333, 0.0661], ["N", 0.5, 0.0, 0.0661], ["N", 0.6667, 0.3333, 0.0661], ["N", 0.8333, 0.6667, 0.0661], ["N", 0.8333, 0.1667, 0.0661], ["Ga", 0.0, 0.5, 0.1061], ["Ga", 0.1667, 0.8333, 0.1061], ["Ga", 0.0, 0.0, 0.1061], ["Ga", 0.1667, 0.3333, 0.1061], ["Ga", 0.3333, 0.6667, 0.1061], ["Ga", 0.3333, 0.1667, 0.1061], ["Ga", 0.5, 0.5, 0.1061], ["Ga", 0.6667, 0.8333, 0.1061], ["Ga", 0.5, 0.0, 0.1061], ["Ga", 0.6667, 0.3333, 0.1061], ["Ga", 0.8333, 0.6667, 0.1061], ["Ga", 0.8333, 0.1667, 0.1061], ["N", 0.1667, 0.6667, 0.1191], ["N", 0.3333, 1.0, 0.1191], ["N", 0.1667, 0.1667, 0.1191], ["N", 0.3333, 0.5, 0.1191], ["N", 0.5, 0.8333, 0.1191], ["N", 0.5, 0.3333, 0.1191], ["N", 0.6667, 0.6667, 0.1191], ["N", 0.8333, 1.0, 0.1191], ["N", 0.6667, 0.1667, 0.1191], ["N", 0.8333, 0.5, 0.1191], ["N", 0.0, 0.8333, 0.1191], ["N", 1.0, 0.3333, 0.1191], ["Ga", 0.1667, 0.6667, 0.1591], ["Ga", 0.3333, 1.0, 0.1591], ["Ga", 0.1667, 0.1667, 0.1591], ["Ga", 0.3333, 0.5, 0.1591], ["Ga", 0.5, 0.8333, 0.1591], ["Ga", 0.5, 0.3333, 0.1591], ["Ga", 0.6667, 0.6667, 0.1591], ["Ga", 0.8333, 1.0, 0.1591], ["Ga", 0.6667, 0.1667, 0.1591], ["Ga", 0.8333, 0.5, 0.1591], ["Ga", 0.0, 0.8333, 0.1591], ["Ga", 1.0, 0.3333, 0.1591], ["N", 0.0, 0.5, 0.1722], ["N", 0.1667, 0.8333, 0.1722], ["N", 0.0, 0.0, 0.1722], ["N", 0.1667, 0.3333, 0.1722], ["N", 0.3333, 0.6667, 0.1722], ["N", 0.3333, 0.1667, 0.1722], ["N", 0.5, 0.5, 0.1722], ["N", 0.6667, 0.8333, 0.1722], ["N", 0.5, 0.0, 0.1722], ["N", 0.6667, 0.3333, 0.1722], ["N", 0.8333, 0.6667, 0.1722], ["N", 0.8333, 0.1667, 0.1722], ["Ga", 0.0, 0.5, 0.2121], ["Ga", 0.1667, 0.8333, 0.2121], ["Ga", 0.0, 0.0, 0.2121], ["Ga", 0.1667, 0.3333, 0.2121], ["Ga", 0.3333, 0.6667, 0.2121], ["Ga", 0.3333, 0.1667, 0.2121], ["Ga", 0.5, 0.5, 0.2121], ["Ga", 0.6667, 0.8333, 0.2121], ["Ga", 0.5, 0.0, 0.2121], ["Ga", 0.6667, 0.3333, 0.2121], ["Ga", 0.8333, 0.6667, 0.2121], ["Ga", 0.8333, 0.1667, 0.2121], ["N", 0.1667, 0.6667, 0.2252], ["N", 0.3333, 1.0, 0.2252], ["N", 0.1667, 0.1667, 0.2252], ["N", 0.3333, 0.5, 0.2252], ["N", 0.5, 0.8333, 0.2252], ["N", 0.5, 0.3333, 0.2252], ["N", 0.6667, 0.6667, 0.2252], ["N", 0.8333, 1.0, 0.2252], ["N", 0.6667, 0.1667, 0.2252], ["N", 0.8333, 0.5, 0.2252], ["N", 0.0, 0.8333, 0.2252], ["N", 1.0, 0.3333, 0.2252], ["H", 0.3333, 1.0, 0.246], ["H", 0.1667, 0.1667, 0.246], ["H", 0.3333, 0.5, 0.246], ["H", 0.5, 0.8333, 0.246], ["H", 0.6667, 0.6667, 0.246], ["H", 0.6667, 0.1667, 0.246], ["H", 0.8333, 0.5, 0.246], ["H", 0.0, 0.8333, 0.246], ["H", 1.0, 0.3333, 0.246], ["O", 0.2368, 0.8269, 0.8329], ["Ga", 0.7515, 0.7938, 0.6944], ["Ga", 0.68, 0.5152, 0.7274], ["N", 0.1324, 0.9556, 0.6583], ["O", 0.9316, 0.8534, 0.7089], ["Ga", 0.3884, 0.795, 0.7742], ["Ga", 0.2311, 0.9092, 0.8669], ["Ga", 0.0376, 0.9825, 0.8984], ["O", 0.9442, 0.0531, 0.8241], ["O", 0.3327, 0.1822, 0.6132], ["N", 0.4718, 0.6823, 0.8519], ["O", 0.0333, 0.3248, 0.861], ["O", 0.0052, 0.3636, 0.913], ["In", 0.9974, 0.3407, 0.6338], ["N", 0.0558, 0.8953, 0.8665], ["Ga", 0.5033, 0.3334, 0.9483], ["O", 0.5731, 0.3853, 0.7552], ["Ga", 0.5923, 0.234, 0.742], ["Ga", 0.9659, 0.2318, 0.8278], ["O", 0.1002, 0.4817, 0.7611], ["O", 0.6416, 0.3522, 0.7075], ["N", 0.9884, 0.0037, 0.613], ["Ga", 0.017, 0.8522, 0.6252], ["O", 0.3585, 0.6567, 0.9602], ["Ga", 0.8418, 0.5019, 0.9469], ["Ga", 0.9822, 0.0192, 0.7289], ["O", 0.1069, 0.2887, 0.7996], ["O", 0.0593, 0.4809, 0.7033], ["O", 0.4444, 0.0984, 0.7205], ["Ga", 0.9761, 0.8261, 0.9492], ["O", 0.8214, 0.3394, 0.6536], ["O", 0.678, 0.834, 0.9647], ["Ga", 0.2252, 0.4572, 0.7834], ["N", 0.1655, 0.3222, 0.9595], ["O", 0.8004, 0.7285, 0.8418], ["Ga", 0.91, 0.9184, 0.8494], ["O", 0.4629, 0.9479, 0.9599], ["O", 0.6673, 0.8453, 0.6104], ["O", 0.7376, 0.195, 0.7001], ["In", 0.6888, 0.985, 0.7463], ["O", 0.9651, 0.158, 0.6568], ["Ga", 0.1719, 0.1508, 0.9441], ["Ga", 0.472, 0.5094, 0.6785], ["Ga", 0.6513, 0.1395, 0.7987], ["In", 0.8629, 0.6639, 0.8814], ["O", 0.135, 0.8137, 0.9615], ["O", 0.3334, 0.5415, 0.7015], ["O", 0.1643, 0.7914, 0.7088], ["O", 0.8804, 0.0017, 0.7603], ["O", 0.5837, 0.2934, 0.8115], ["O", 0.8624, 0.5582, 0.7328], ["Ga", 0.834, 0.6949, 0.8075], ["O", 0.5194, 0.0064, 0.6102], ["O", 0.6518, 0.3257, 0.6115], ["O", 0.7858, 0.8308, 0.658], ["N", 0.6744, 0.1555, 0.7614], ["O", 0.6568, 0.2067, 0.8867], ["In", 0.416, 0.8128, 0.8334], ["O", 0.4803, 0.4807, 0.961], ["Ga", 0.1915, 0.6788, 0.6262], ["O", 0.4002, 0.3949, 0.8102], ["Ga", 0.6565, 0.1631, 0.6314], ["O", 0.0266, 0.0018, 0.9646], ["N", 0.3189, 0.8072, 0.6558], ["Ga", 0.1869, 0.8959, 0.8033], ["O", 0.8378, 0.1662, 0.9623], ["O", 0.1012, 0.1693, 0.9086], ["O", 0.8638, 0.5492, 0.7962], ["N", 0.8476, 0.6831, 0.6127], ["Ga", 0.4796, 0.4687, 0.8901], ["O", 0.9393, 0.6277, 0.6711], ["O", 0.3246, 0.4533, 0.7522], ["N", 0.2216, 0.8121, 0.7714], ["O", 0.337, 0.6604, 0.6081], ["O", 0.4794, 0.3217, 0.9118], ["In", 0.1428, 0.3835, 0.7256], ["Ga", 0.5299, 0.8283, 0.9494], ["Ga", 0.5594, 0.1707, 0.6889], ["In", 0.06, 0.0737, 0.788], ["O", 0.3768, 0.0975, 0.8586], ["O", 0.5601, 0.8068, 0.9136], ["Ga", 0.5573, 0.4221, 0.7905], ["In", 0.2302, 0.655, 0.6863], ["O", 0.4806, 0.4946, 0.6092], ["In", 0.1557, 0.1533, 0.6404], ["O", 0.0111, 0.519, 0.6106], ["O", 0.0, 0.8482, 0.7957], ["O", 0.3433, 0.184, 0.9632], ["N", 0.6044, 0.6143, 0.7097], ["N", 0.8964, 0.8179, 0.9159], ["Ga", 0.7264, 0.8112, 0.9041], ["O", 0.5066, 0.9458, 0.8007], ["O", 0.1976, 0.0188, 0.9217], ["O", 0.6393, 0.6135, 0.7975], ["O", 0.2546, 0.0903, 0.8064], ["O", 0.6511, 0.6227, 0.8923], ["O", 0.6146, 0.4771, 0.6553], ["O", 0.6916, 0.0257, 0.6531], ["Ga", 0.3061, 0.9687, 0.6441], ["O", 0.354, 0.6343, 0.7985], ["O", 0.752, 0.9512, 0.7073], ["O", 0.9755, 0.4695, 0.9633], ["Ga", 0.4554, 0.6206, 0.7325], ["In", 0.0191, 0.6141, 0.7622], ["O", 0.6689, 0.3585, 0.9622], ["Ga", 0.3248, 0.4854, 0.9447], ["O", 0.8321, 0.9537, 0.8792], ["Ga", 0.3266, 0.4971, 0.6295], ["O", 0.481, 0.3625, 0.8601], ["O", 0.3383, 0.3523, 0.6563], ["Ga", 0.5142, 0.2333, 0.8816], ["N", 0.1769, 0.8372, 0.6123], ["Ga", 0.0428, 0.8121, 0.6853], ["Ga", 0.8294, 0.9975, 0.6318], ["O", 0.8542, 0.513, 0.9105], ["Ga", 0.7998, 0.4058, 0.8232], ["O", 0.8256, 0.1748, 0.6104], ["Ga", 0.8351, 0.1138, 0.686], ["O", 0.8474, 0.6533, 0.965], ["In", 0.2515, 0.9503, 0.7373], ["N", 0.4898, 0.1475, 0.6537], ["N", 0.3198, 0.4799, 0.9043], ["O", 0.006, 0.1819, 0.7121], ["Ga", 0.9904, 0.3141, 0.9489], ["O", 0.1457, 0.0569, 0.7475], ["In", 0.8605, 0.356, 0.8844], ["In", 0.8282, 0.5117, 0.6344], ["N", 0.8035, 0.2407, 0.8215], ["In", 0.5057, 0.8423, 0.6371], ["In", 0.6624, 0.6637, 0.6301], ["Ga", 0.1295, 0.333, 0.8928], ["O", 0.1695, 0.3376, 0.6115], ["In", 0.3763, 0.6889, 0.89], ["Ga", 0.3927, 0.2277, 0.8304], ["N", 0.295, 0.825, 0.893], ["O", 0.8567, 0.498, 0.8555], ["In", 0.8609, 0.4347, 0.6956], ["N", 0.4951, 0.7935, 0.7456], ["In", 0.2936, 0.9051, 0.9318], ["Ga", 0.4861, 0.3099, 0.6357], ["O", 0.1796, 0.5179, 0.6493], ["O", 0.4816, 0.6415, 0.6526], ["Ga", 0.4829, 0.5872, 0.8215]]}, "definitions": "The barrier for holes is the channel's valence edge less the insulator's, and that for electrons is the insulator's conduction edge less the channel's. By our own rule, the glass's valence edge passes over one filled level for every 20 anions, which in oxides usually puts it 0.2 to 0.7 eV under the highest, and with nitrogen can put it further. Its conduction edge passes over up to as many empty levels that are spread over fewer than ten atoms.", "run_times": ["r²SCAN and HSE06 on the channel's crystal (4 atoms): 11 s on 16 vCPUs (Intel Xeon).", "melt, quench and vibrations of the glass with PET-MAD, 6 runs (125 atoms): 2,183 to 3,270 s each on 4 vCPUs (AMD EPYC).", "r²SCAN relaxation of the glass in the DFT code, 5 runs (125 atoms): 107 to 531 s each on 16 vCPUs (AMD EPYC, Intel Xeon).", "levels of the glass in the DFT code, once with HSE06 and twice with dielectric-dependent PBE0, 5 runs (125 atoms): 410 to 652 s each on 16 vCPUs (AMD EPYC).", "r²SCAN relaxation of the glass in the DFT code, with no result: 263 s on 16 vCPUs (AMD EPYC).", "melt and quench of the insulator on the channel with PET-MAD, 10 runs (311 atoms): 1,279 to 1,990 s each on 16 vCPUs (AMD EPYC).", "r²SCAN relaxation of the stack in the DFT code, 10 runs (401 atoms): 484 to 831 s each on 16 vCPUs (AMD EPYC, Intel Xeon)."]}